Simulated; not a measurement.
{"material": "amorphous Sc₂Si₂O₇ on monolayer MoS₂", "family": "amorphous insulators on monolayer channels", "design": {"channel": "MoS2", "host": "Si", "guest": "Sc", "share": 0.5, "nitrogen": 0}, "what": "one periodic stack of amorphous Sc₂Si₂O₇ and monolayer MoS₂, with two interfaces", "formula": "Mo12Sc22H8O81S24Si22", "method": "A stack is periodic, with one perfect trigonal prismatic sheet of 12 formula units between the two faces of a film of the insulator. The film was melted and quenched alone by the learned potential PET-MAD, with every mass set to 25 u, and four hydrogens on each face, which extra anions balance (two H₂O in an oxide). Restraints kept it within 21 Å, the anions apart, and each hydrogen on an anion near its face. That potential, with D3's dispersion, laid the sheet on the film and set the stack's height. Then r²SCAN+rVV10 relaxed its atoms for up to about eight steps at Γ, and r²SCAN at one other k-point lined up the sheet and the film's middle by the potentials at their atoms. The insulator's edges are medians over 6 cells of the glass alone, which PET-MAD quenched and r²SCAN relaxed. They are from PBE0 with 1/ε∞ of exact exchange, in one snapshot of PET-MAD's zero-point and 300 K vibrations. The sheet is cut from the 2H crystal, as r²SCAN+rVV10 relaxes that. Its edges are the free sheet's in HSE06, each moved as spin–orbit coupling moves r²SCAN's. The code is our DFT code, but for the crystal, the spin–orbit shifts and the glass's ε∞, which are VASP's.", "check_against_measurements": {"summary": "This method failed its check, against 20 barriers for holes by photoemission on MoS₂ and WS₂ of one or more layers. A change of insulator was 1.31 eV off (root mean square), where 0.5 was allowed and predicting no change gives 1.28. The values were 1.0 eV off, and the worst, one each of TiO₂ and ZnO, 2.5 eV. Three changes of channel on silica were 0.95 eV off, against 0.57. Six conduction edges by internal photoemission were from 0.4 eV too low to 1.4 eV too high. These figures are from before hydrogen was tethered to the anions in the melt. The channel's gap, which the barrier for electrons subtracts, is unchecked, as are the density, the permittivity and the bonds.", "properties": {}}, "caveats": ["The barriers rest on the dipoles of the film's faces, which the potential and the assumed amount of hydrogen set, and the standard errors leave that out. The potential feels no long-range field, and nothing keeps a film unpolarised. So a stack's barriers are for the film's middle, between faces whose own can differ by 2 eV. An insulator that is grown on a sheet may meet it quite differently, and its screening of the sheet's gap isn't included.", "A stack has a gap if r²SCAN gives it over 0.3 eV at its one k-point. The others are averaged in, and the mean is unsound if they are the majority.", "By our own rule, a cell is partly crystallised if its cations' strongest Bragg peak is over half a perfect crystal's. Glassy ones have 0.15 to 0.4 of it, and some lie between.", "The hybrid's gaps of these glasses can miss those of real films by about 2 eV either way. Silica's is 9.9 eV against a measured 8.9 (Afanas'ev and Stesmans, 2000).", "The quick quench leaves defects in some films, such as molecules of water, or silicon with under four anions."], "against_photoemission": "This very pair wasn't compared. In the check's SiO₂ on monolayer MoS₂, the insulator's conduction edge over the channel's valence edge is 1.41 eV above one group's measured value. In the check's SiO₂ on multilayer MoS₂, the insulator's conduction edge over the channel's valence edge is 0.97 eV above one group's measured value. This design may miss by another amount.", "this_stack": {"electron_barrier_ev": 2.362, "hole_barrier_ev": 3.009, "r2scan_gap_at_one_k_point_ev": 2.129}, "mean_of_all_stacks": {"electron_barrier_ev": 2.617, "hole_barrier_ev": 2.756, "percent_with_a_gap": 100.0}, "partly_crystallised": false, "strongest_bragg_peak_of_the_cations": 0.22, "closest_pair_across_without_hydrogen": {"atoms": "S–O", "angstrom": 3.0}, "hydrogens_on_no_anion": 0, "quench_ps": 14.7, "structure_from_learned_potential": {"lattice_angstrom": [[11.0, 0.0, 0.0], [-5.5, 9.526, 0.0], [0.0, 0.0, 26.913]], "sites_fractional": [["Mo", 0.1608, 0.6662, 0.0556], ["S", 0.8278, 0.3338, 0.9977], ["S", 0.8278, 0.3338, 0.1132], ["Mo", 0.3279, 0.0007, 0.0555], ["S", 0.9935, 0.6664, 0.9981], ["S", 0.994, 0.6672, 0.1132], ["Mo", 0.161, 0.1676, 0.0555], ["S", 0.8279, 0.8342, 0.9977], ["S", 0.8281, 0.8344, 0.1132], ["Mo", 0.3279, 0.5004, 0.0552], ["S", 0.9948, 0.1677, 0.9977], ["S", 0.995, 0.1682, 0.1133], ["Mo", 0.4958, 0.8342, 0.056], ["S", 0.161, 0.5003, 0.9976], ["S", 0.1604, 0.5002, 0.1131], ["Mo", 0.4947, 0.3337, 0.0549], ["S", 0.1613, 0.0018, 0.998], ["S", 0.1612, 0.0011, 0.1133], ["Mo", 0.6611, 0.667, 0.0554], ["S", 0.3275, 0.3335, 0.9973], ["S", 0.3285, 0.3332, 0.1127], ["Mo", 0.8282, 0.0013, 0.0555], ["S", 0.495, 0.6685, 0.9979], ["S", 0.4953, 0.6675, 0.1132], ["Mo", 0.6616, 0.1671, 0.0554], ["S", 0.3295, 0.8335, 0.9986], ["S", 0.3276, 0.8337, 0.1133], ["Mo", 0.8272, 0.4997, 0.0556], ["S", 0.4947, 0.1665, 0.9976], ["S", 0.495, 0.1678, 0.113], ["Mo", 0.9947, 0.8342, 0.0555], ["S", 0.6617, 0.5009, 0.9975], ["S", 0.6607, 0.5001, 0.113], ["Mo", 0.9944, 0.3337, 0.0554], ["S", 0.6614, 0.0005, 0.9979], ["S", 0.662, 0.0015, 0.1135], ["O", 0.406, 0.575, 0.6653], ["Sc", 0.2931, 0.5223, 0.2765], ["Sc", 0.4071, 0.926, 0.5732], ["Si", 0.8201, 0.7542, 0.5043], ["O", 0.2672, 0.6842, 0.2861], ["Si", 0.2302, 0.5854, 0.4159], ["O", 0.3154, 0.2659, 0.8314], ["O", 0.5923, 0.2907, 0.4924], ["O", 0.6578, 0.9822, 0.351], ["O", 0.2612, 0.4575, 0.4103], ["Si", 0.135, 0.2094, 0.582], ["O", 0.4808, 0.5356, 0.8937], ["O", 0.7047, 0.0881, 0.4429], ["O", 0.3204, 0.7221, 0.381], ["O", 0.3242, 0.5044, 0.7947], ["O", 0.808, 0.455, 0.4061], ["O", 0.4615, 0.9305, 0.5014], ["O", 0.753, 0.2257, 0.5509], ["Si", 0.3669, 0.9845, 0.7028], ["O", 0.5769, 0.8168, 0.4377], ["O", 0.1753, 0.1496, 0.5334], ["O", 0.7469, 0.727, 0.6791], ["Si", 0.6991, 0.1246, 0.382], ["O", 0.074, 0.5284, 0.3847], ["Si", 0.4448, 0.3484, 0.3159], ["O", 0.9567, 0.4969, 0.5619], ["Sc", 0.1225, 0.7021, 0.6428], ["O", 0.2986, 0.3571, 0.3171], ["O", 0.0559, 0.366, 0.2846], ["Sc", 0.8764, 0.1927, 0.4994], ["O", 0.5405, 0.2494, 0.7792], ["Si", 0.62, 0.2576, 0.5481], ["Sc", 0.5682, 0.9768, 0.8011], ["O", 0.9856, 0.0151, 0.713], ["O", 0.4651, 0.3535, 0.3775], ["O", 0.1274, 0.9925, 0.4511], ["Sc", 0.5865, 0.7542, 0.6562], ["O", 0.9691, 0.3531, 0.7521], ["O", 0.6424, 0.4218, 0.7015], ["O", 0.8827, 0.8437, 0.7992], ["O", 0.5211, 0.8104, 0.5858], ["Si", 0.2852, 0.3438, 0.7865], ["O", 0.7139, 0.9711, 0.5179], ["O", 0.2035, 0.5623, 0.6061], ["O", 0.2686, 0.3552, 0.6035], ["O", 0.8082, 0.0345, 0.8221], ["Sc", 0.3585, 0.1232, 0.8057], ["O", 0.9526, 0.3659, 0.4615], ["O", 0.9527, 0.8981, 0.5286], ["Sc", 0.1827, 0.1781, 0.6963], ["O", 0.7054, 0.7956, 0.8721], ["O", 0.7679, 0.7445, 0.2578], ["Sc", 0.9319, 0.8189, 0.3054], ["O", 0.0092, 0.7672, 0.6946], ["Sc", 0.537, 0.6198, 0.8291], ["O", 0.9536, 0.9682, 0.3689], ["O", 0.4146, 0.992, 0.8463], ["Sc", 0.2592, 0.2947, 0.388], ["O", 0.4029, 0.1955, 0.2933], ["O", 0.7071, 0.107, 0.7498], ["O", 0.2257, 0.7139, 0.8296], ["O", 0.1279, 0.9671, 0.2818], ["O", 0.7765, 0.9043, 0.6092], ["Si", 0.0564, 0.0364, 0.4954], ["O", 0.1747, 0.8521, 0.9019], ["Si", 0.6533, 0.0786, 0.692], ["O", 0.6806, 0.7242, 0.536], ["O", 0.569, 0.4826, 0.2884], ["Si", 0.92, 0.4038, 0.4075], ["Si", 0.2632, 0.4778, 0.6372], ["O", 0.3771, 0.3334, 0.7372], ["O", 0.5928, 0.9119, 0.6867], ["O", 0.0608, 0.8099, 0.3725], ["Sc", 0.9213, 0.8866, 0.6476], ["Sc", 0.448, 0.8295, 0.3258], ["Sc", 0.146, 0.7125, 0.3345], ["O", 0.0972, 0.0967, 0.6271], ["O", 0.5221, 0.1075, 0.6852], ["O", 0.9496, 0.4772, 0.6655], ["Sc", 0.0387, 0.8877, 0.7548], ["O", 0.6948, 0.4105, 0.5808], ["Si", 0.8433, 0.5497, 0.5657], ["Si", 0.5513, 0.3849, 0.7509], ["O", 0.1297, 0.234, 0.7645], ["Si", 0.5913, 0.9381, 0.4732], ["O", 0.8412, 0.6206, 0.5138], ["Si", 0.8497, 0.9205, 0.8433], ["O", 0.8985, 0.6659, 0.6105], ["O", 0.9749, 0.994, 0.8842], ["O", 0.5985, 0.5184, 0.7864], ["O", 0.3297, 0.9317, 0.3216], ["O", 0.8166, 0.78, 0.447], ["O", 0.1726, 0.9267, 0.8128], ["Si", 0.0823, 0.9554, 0.3933], ["Si", 0.6729, 0.8548, 0.5617], ["Sc", 0.7449, 0.8526, 0.3963], ["O", 0.5872, 0.1758, 0.38], ["O", 0.488, 0.1309, 0.5753], ["Sc", 0.8091, 0.5854, 0.6798], ["Si", 0.2736, 0.0413, 0.3117], ["Sc", 0.8929, 0.3133, 0.6077], ["O", 0.8608, 0.259, 0.3714], ["O", 0.127, 0.3733, 0.675], ["O", 0.2638, 0.0489, 0.7215], ["Si", 0.0477, 0.4513, 0.7062], ["O", 0.2986, 0.4708, 0.2107], ["O", 0.2263, 0.6242, 0.4719], ["Sc", 0.9119, 0.1523, 0.7608], ["Sc", 0.3128, 0.6832, 0.7725], ["O", 0.9844, 0.1136, 0.4682], ["Sc", 0.6113, 0.3332, 0.4214], ["O", 0.3889, 0.9083, 0.7516], ["O", 0.5039, 0.683, 0.2956], ["O", 0.3001, 0.8825, 0.6553], ["O", 0.9693, 0.6538, 0.2931], ["O", 0.5137, 0.7823, 0.7992], ["O", 0.0071, 0.2412, 0.5679], ["O", 0.2278, 0.0869, 0.3669], ["Si", 0.6383, 0.656, 0.2948], ["Sc", 0.1559, 0.6078, 0.5378], ["O", 0.172, 0.6133, 0.714], ["O", 0.787, 0.1746, 0.658], ["Si", 0.2472, 0.8609, 0.8482], ["O", 0.1983, 0.7817, 0.57], ["O", 0.7197, 0.7078, 0.348], ["H", 0.9907, 0.3304, 0.3125], ["H", 0.36, 0.5135, 0.1829], ["H", 0.0294, 0.2871, 0.2628], ["H", 0.9446, 0.6071, 0.2616], ["H", 0.1969, 0.8079, 0.9285], ["H", 0.0382, 0.9576, 0.8872], ["H", 0.4205, 0.4353, 0.8948], ["H", 0.7156, 0.772, 0.9058]]}, "structure_after_r2scan": {"lattice_angstrom": [[11.0, 0.0, 0.0], [-5.5, 9.526, 0.0], [0.0, 0.0, 26.913]], "sites_fractional": [["Mo", 0.1429, 0.6961, 0.0599], ["S", 0.8093, 0.3633, 0.0015], ["S", 0.8088, 0.3623, 0.1176], ["Mo", 0.3086, 0.0294, 0.0592], ["S", 0.9752, 0.6949, 0.0022], ["S", 0.976, 0.6965, 0.1178], ["Mo", 0.1418, 0.1952, 0.0586], ["S", 0.8094, 0.8624, 0.0011], ["S", 0.809, 0.8624, 0.117], ["Mo", 0.3093, 0.5293, 0.0586], ["S", 0.9753, 0.1966, 0.001], ["S", 0.9759, 0.1956, 0.1171], ["Mo", 0.4767, 0.8638, 0.0593], ["S", 0.1421, 0.5295, 0.0013], ["S", 0.1435, 0.5292, 0.1174], ["Mo", 0.4757, 0.3625, 0.0585], ["S", 0.1417, 0.0286, 0.0006], ["S", 0.1422, 0.0295, 0.1172], ["Mo", 0.6428, 0.6956, 0.0588], ["S", 0.3087, 0.3623, 0.0006], ["S", 0.3081, 0.361, 0.1161], ["Mo", 0.8091, 0.0294, 0.059], ["S", 0.4765, 0.6972, 0.0009], ["S", 0.4769, 0.697, 0.1162], ["Mo", 0.6424, 0.1962, 0.0592], ["S", 0.3104, 0.8629, 0.0021], ["S", 0.3098, 0.8637, 0.1176], ["Mo", 0.8087, 0.5291, 0.0598], ["S", 0.4752, 0.1949, 0.0008], ["S", 0.4755, 0.1965, 0.117], ["Mo", 0.9761, 0.8628, 0.0592], ["S", 0.6434, 0.5292, 0.0009], ["S", 0.6408, 0.5286, 0.1173], ["Mo", 0.9759, 0.3628, 0.0595], ["S", 0.6426, 0.0297, 0.001], ["S", 0.6432, 0.0302, 0.1172], ["O", 0.3683, 0.5478, 0.6684], ["Sc", 0.3845, 0.562, 0.2793], ["Sc", 0.3982, 0.8858, 0.5426], ["Si", 0.8303, 0.7358, 0.5002], ["O", 0.3697, 0.7285, 0.2926], ["Si", 0.2991, 0.6018, 0.4236], ["O", 0.2647, 0.2377, 0.8334], ["O", 0.593, 0.2762, 0.485], ["O", 0.7586, 0.0305, 0.3463], ["O", 0.3235, 0.47, 0.4146], ["Si", 0.1095, 0.1723, 0.587], ["O", 0.4382, 0.5228, 0.8953], ["O", 0.7514, 0.1151, 0.4384], ["O", 0.3848, 0.7348, 0.3873], ["O", 0.2761, 0.4765, 0.7951], ["O", 0.881, 0.4718, 0.4219], ["O", 0.4845, 0.9343, 0.475], ["O", 0.7549, 0.2069, 0.5386], ["Si", 0.2962, 0.9446, 0.7013], ["O", 0.6368, 0.8518, 0.4158], ["O", 0.163, 0.1335, 0.5368], ["O", 0.6855, 0.6821, 0.663], ["Si", 0.7807, 0.1648, 0.3774], ["O", 0.1432, 0.5531, 0.3959], ["Si", 0.5323, 0.3821, 0.3156], ["O", 0.9509, 0.4778, 0.5621], ["Sc", 0.0922, 0.656, 0.6294], ["O", 0.3859, 0.391, 0.3156], ["O", 0.1449, 0.4213, 0.2889], ["Sc", 0.899, 0.1814, 0.4995], ["O", 0.4893, 0.2155, 0.779], ["Si", 0.6148, 0.226, 0.5388], ["Sc", 0.519, 0.9512, 0.7964], ["O", 0.9269, 0.9925, 0.7132], ["O", 0.5475, 0.3921, 0.3774], ["O", 0.1779, 0.0078, 0.4563], ["Sc", 0.5357, 0.7234, 0.6427], ["O", 0.9082, 0.3126, 0.7471], ["O", 0.5972, 0.3955, 0.7036], ["O", 0.8279, 0.8462, 0.8022], ["O", 0.5058, 0.7816, 0.5673], ["Si", 0.2343, 0.3147, 0.7883], ["O", 0.7197, 0.9583, 0.5084], ["O", 0.1793, 0.5182, 0.6031], ["O", 0.2392, 0.3091, 0.6151], ["O", 0.7359, 0.0191, 0.8226], ["Sc", 0.3061, 0.0939, 0.8069], ["O", 0.0288, 0.3827, 0.473], ["O", 0.9711, 0.8697, 0.5252], ["Sc", 0.1325, 0.1491, 0.6989], ["O", 0.6439, 0.7805, 0.8734], ["O", 0.8602, 0.7697, 0.2568], ["Sc", 0.0227, 0.8439, 0.3058], ["O", 0.9203, 0.7333, 0.7052], ["Sc", 0.4861, 0.5946, 0.8283], ["O", 0.048, 0.0044, 0.369], ["O", 0.3631, 0.9575, 0.8428], ["Sc", 0.3409, 0.3235, 0.3858], ["O", 0.4886, 0.2252, 0.2971], ["O", 0.6477, 0.0491, 0.7368], ["O", 0.1684, 0.6825, 0.822], ["O", 0.227, 0.9895, 0.2889], ["O", 0.7546, 0.8922, 0.6035], ["Si", 0.0687, 0.0159, 0.4952], ["O", 0.1401, 0.7995, 0.9041], ["Si", 0.5822, 0.0381, 0.6806], ["O", 0.6899, 0.7157, 0.5284], ["O", 0.6628, 0.5149, 0.2904], ["Si", 0.996, 0.4261, 0.4183], ["Si", 0.2283, 0.4388, 0.6415], ["O", 0.3269, 0.3026, 0.7391], ["O", 0.5169, 0.8745, 0.6667], ["O", 0.143, 0.8362, 0.3777], ["Sc", 0.8749, 0.8556, 0.6524], ["Sc", 0.5457, 0.8517, 0.3383], ["Sc", 0.244, 0.7529, 0.3391], ["O", 0.0586, 0.0522, 0.6292], ["O", 0.4491, 0.0672, 0.6812], ["O", 0.9095, 0.4413, 0.6606], ["Sc", 0.9814, 0.8653, 0.7606], ["O", 0.6853, 0.372, 0.5768], ["Si", 0.8297, 0.5205, 0.5636], ["Si", 0.5021, 0.3549, 0.7524], ["O", 0.0775, 0.2024, 0.7669], ["Si", 0.6294, 0.9524, 0.4575], ["O", 0.8251, 0.5882, 0.5111], ["Si", 0.7843, 0.9126, 0.8467], ["O", 0.88, 0.6353, 0.6087], ["O", 0.9072, 0.996, 0.8876], ["O", 0.548, 0.4864, 0.7891], ["O", 0.428, 0.9651, 0.3338], ["O", 0.8393, 0.768, 0.4431], ["O", 0.1175, 0.8996, 0.8189], ["Si", 0.1677, 0.984, 0.3966], ["Si", 0.6693, 0.8397, 0.5523], ["Sc", 0.8423, 0.9003, 0.3953], ["O", 0.6804, 0.2282, 0.3701], ["O", 0.4837, 0.0872, 0.5609], ["Sc", 0.7619, 0.5534, 0.6769], ["Si", 0.3713, 0.0707, 0.3195], ["Sc", 0.858, 0.2825, 0.6061], ["O", 0.9479, 0.2915, 0.3793], ["O", 0.0831, 0.3374, 0.6759], ["O", 0.2037, 0.0162, 0.7265], ["Si", 0.0004, 0.4173, 0.7045], ["O", 0.3961, 0.5127, 0.2138], ["O", 0.2986, 0.6363, 0.4811], ["Sc", 0.8528, 0.1135, 0.7584], ["Sc", 0.2674, 0.6565, 0.768], ["O", 0.9751, 0.0671, 0.4647], ["Sc", 0.6784, 0.3561, 0.4213], ["O", 0.3336, 0.8712, 0.747], ["O", 0.5965, 0.7129, 0.2997], ["O", 0.2009, 0.8391, 0.6583], ["O", 0.0626, 0.6798, 0.2972], ["O", 0.4669, 0.7568, 0.7952], ["O", 0.9889, 0.2115, 0.5705], ["O", 0.3201, 0.1162, 0.3748], ["Si", 0.7323, 0.6892, 0.2954], ["Sc", 0.1473, 0.5536, 0.5311], ["O", 0.127, 0.5772, 0.71], ["O", 0.7122, 0.1445, 0.6465], ["Si", 0.1977, 0.826, 0.847], ["O", 0.1987, 0.7392, 0.5601], ["O", 0.8221, 0.7543, 0.3464], ["H", 0.0796, 0.3825, 0.3168], ["H", 0.4215, 0.5673, 0.1838], ["H", 0.1051, 0.3529, 0.2625], ["H", 0.0397, 0.6282, 0.2665], ["H", 0.122, 0.7124, 0.9182], ["H", 0.9853, 0.9795, 0.8873], ["H", 0.3825, 0.4226, 0.9], ["H", 0.6447, 0.7514, 0.9072]]}, "definitions": "The barrier for holes is the channel's valence edge less the insulator's, and that for electrons is the insulator's conduction edge less the channel's. By our own rule, the glass's valence edge passes over one filled level for every 20 anions, which in oxides usually puts it 0.2 to 0.7 eV under the highest, and with nitrogen can put it further. Its conduction edge passes over up to as many empty levels that are spread over fewer than ten atoms.", "run_times": ["r²SCAN and HSE06 on the channel in our DFT code, 2 runs (3 to 12 atoms): 8 to 30 s each on 16 vCPUs (AMD EPYC, Intel Xeon).", "melt, quench and vibrations of the glass with PET-MAD, 6 runs (110 atoms): 1,724 to 2,504 s each on 4 vCPUs (AMD EPYC).", "r²SCAN relaxation of the glass in our DFT code, 6 runs (110 atoms): 144 to 370 s each on 16 vCPUs (AMD EPYC, Intel Xeon).", "levels of the glass in our DFT code, once with HSE06 and twice with dielectric-dependent PBE0, 6 runs (110 atoms): 204 to 1,012 s each on 16 vCPUs (AMD EPYC).", "melt and quench of the film with PET-MAD, 16 runs (133 atoms): 1,835 to 2,863 s each on 4 vCPUs (AMD EPYC).", "relaxation of the sheet on the film with PET-MAD and D3, 16 runs (169 atoms): 465 to 629 s each on 4 vCPUs (AMD EPYC).", "r²SCAN+rVV10 relaxation of the stack in our DFT code, 16 runs (169 atoms): 57 to 307 s each on 16 vCPUs (AMD EPYC, Intel Xeon)."]}